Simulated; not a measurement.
{"formula": "LiMnInCl4", "space_group": "P2_1/m", "property": "electric field gradients and quadrupole couplings", "method": {"name": "r²SCAN+U+rVV10 (U = 1.7 eV on Mn)", "program": "dft", "known_error": "In our tests on 74 crystals, none a known magnet or with a U, 83 quadrupole couplings lay typically 10% from the measured ones, but small ones can be far off, and in four salts with nearly degenerate d orbitals Fe's Mössbauer splittings were mostly 1.6 to 3 times too large."}, "notes": ["The gradients are for atoms at rest. Vzz is the tensor's principal value of largest size. A coupling is the size of eQVzz/h, for the isotope's tabulated quadrupole moment Q (Stone, IAEA, INDC(NDS)-0833, 2021). A site's number counts its element's sites in the structure's order.", "Spin–orbit coupling is left out, which can move the gradients at and beside In. In our tests it moved some heavy elements' by next to nothing, and Bi's in Bi₂Se₃ by over half.", "The gradients are those of the magnetic state, whose order, uneven filling of the orbitals or slight distortion can give a site a gradient or an asymmetry that the structure's symmetry forbids. Where it makes a site's atoms differ, the largest is given. An NQR line leaves out the hyperfine field of that order, which would split it.", "The remaining notes are on the crystal's structure and ground state.", "In our tests on five chlorides and bromides, the gap in r²SCAN with a U was up to 1.5 eV too narrow.", "r²SCAN+U+rVV10 can choose the wrong magnetic order, or give one to a crystal that really has none."], "caution": "Some of these results are doubtful; see the notes after them.", "structure": {"cell": {"a": 6.309, "b": 6.703, "c": 7.98, "beta": 97.82}, "sites": [["Li", "2e", 0.1435, 0.25, 0.3099], ["Mn", "2e", 0.6705, 0.25, 0.4467], ["In", "2e", 0.3125, 0.25, 0.9044], ["Cl", "2e", 0.0509, 0.25, 0.5795], ["Cl", "2e", 0.8107, 0.25, 0.1598], ["Cl", "4f", 0.3987, -0.0053, 0.3036]], "relaxed_in": "r²SCAN+U+rVV10 (U = 1.7 eV on Mn)", "starting_structure": "a calculated one from the Alexandria database"}, "values": {"sites": {"Li": {"Vzz_1e21_V_per_m2": -0.068, "asymmetry": 0.3, "isotope": "7Li", "quadrupole_coupling_size_MHz": 0.065, "highest_NQR_line_MHz": 0.033}, "Mn": {"Vzz_1e21_V_per_m2": -2.92, "asymmetry": 0.91, "isotope": "55Mn", "quadrupole_coupling_size_MHz": 23.3, "highest_NQR_line_MHz": 6.27}, "In": {"Vzz_1e21_V_per_m2": -4.38, "asymmetry": 0.13, "isotope": "115In", "quadrupole_coupling_size_MHz": 81.7, "highest_NQR_line_MHz": 13.6}, "Cl1": {"Vzz_1e21_V_per_m2": 8.04, "asymmetry": 0.49, "Vzz_axis": "at 73° to its shortest bond (to Li)", "isotope": "35Cl", "quadrupole_coupling_size_MHz": 15.9, "highest_NQR_line_MHz": 8.26}, "Cl2": {"Vzz_1e21_V_per_m2": 3.8, "asymmetry": 0.16, "Vzz_axis": "at 82° to its shortest bond (to Li)", "isotope": "35Cl", "quadrupole_coupling_size_MHz": 7.5, "highest_NQR_line_MHz": 3.77}, "Cl3": {"Vzz_1e21_V_per_m2": 1.58, "asymmetry": 0.53, "Vzz_axis": "at 75° to its shortest bond (to Li)", "isotope": "35Cl", "quadrupole_coupling_size_MHz": 3.13, "highest_NQR_line_MHz": 1.64}}}, "ground_state": {"method": "r²SCAN+U+rVV10", "program": "dft", "energy_above_hull_meV_per_atom": 81, "magnetic_order": "antiferromagnetic"}, "notes_on_the_results": {"notes": ["By Löwdin's projections, Cl1's p orbital along the axis of Vzz holds 1.79 electrons, and the two across it 1.92 each on average; Cl2's p orbital along the axis of Vzz holds 1.85 electrons, and the two across it 1.89 each on average; Cl3's p orbital along the axis of Vzz holds 1.86 electrons, and the two across it 1.88 each on average. These counts move charge from anions to cations, so they compare only between sites with like neighbours, and to about 0.03 electron. In our tests an imbalance of under 0.2 electron followed the gradient poorly.", "Where the asymmetry is near 1, Vzz's sign and axis say little.", "The remaining notes are on the crystal's structure and ground state.", "The crystal's relaxation moved far from the starting structure."]}, "run_times": {"this_property": ["r²SCAN+U+rVV10 single point with electric field gradients (14 atoms, 120 k-points, spin-polarised): 66 s on 16 vCPUs (Intel Xeon).", "r²SCAN+U+rVV10 single point (14 atoms, 120 k-points, spin-polarised): 61 s on 16 vCPUs (Intel Xeon).", "Together these used 34 vCPU-minutes."]}}